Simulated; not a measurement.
{"formula": "CaPd3O4", "space_group": "Pm-3n", "property": "electron–phonon coupling and superconductivity", "method": {"name": "An attempt at harmonic phonons and their coupling to the electrons by linear response in r²SCAN, without spin–orbit coupling, and then at the isotropic Eliashberg equations, with an assumed μ* of 0.13, the conventional value (arXiv:cond-mat/9604124), which we take at the phonons' root mean square energy", "program": "dft"}, "notes": ["The DFT code relaxed the crystal again in r²SCAN, where its volume is the same. Linear response gave its harmonic phonons and their coupling to the electrons, on a mesh that stands for a supercell 12 Å wide. The electrons' smearing of 0.4 eV, with which the phonons were calculated, can hide a weak charge-density wave. For the sums over the Fermi surface, the phonons and their coupling were interpolated onto a much denser mesh."], "caution": "Some of these results are doubtful; see the notes after them.", "values": {"electron_phonon_coupling_lambda": null, "superconducting_temperature_K": null}, "structure": {"cell": {"a": 5.762}, "sites": [["Ca", "2a", 0, 0, 0], ["Pd", "6c", 0.25, 0, 0.5], ["O", "8e", 0.25, 0.25, 0.25]], "relaxed_in": "r²SCAN", "starting_structure": "a measured one from the Crystallography Open Database"}, "ground_state": {"method": "r²SCAN", "program": "dft", "energy_above_hull_meV_per_atom": 0, "magnetic_order": "none"}, "notes_on_the_results": {"notes": ["No value is given. It is a semimetal or a poor metal, with a plasma energy of 0.9 eV in r²SCAN, whose few carriers depend too much on the functional and the mesh.", "The run's numbers follow all the same. They may be far off.", "Coupling: λ = 0.05, with 0.15 states per eV per atom at r²SCAN's Fermi level. The phonons that couple have a logarithmic mean of 17.7 meV and a root mean square of 34.2 meV, so λ⟨ω²⟩ = 61 meV². That product goes inversely as the mass of the atoms that move, so it weighs light atoms most, and compares the strength of scattering only between crystals of like masses. The highest phonon is 73.7 meV.", "Phonons under 19.3 meV give half of λ. By wavevector, the 16% of the zone that couples most strongly gives half. The three lowest of the 48 branches give 35%. By the atoms that move, Ca gives 0.01, Pd gives 0.03 and O gives 0.02.", "Transition: the isotropic Eliashberg equations give none down to 0.1 K with an assumed repulsion of μ* = 0.13, or even 0.10.", "The coupling makes the electrons 1 + λ = 1.05 times as heavy, and with that their heat capacity over the temperature is γ = 2.93 mJ/(mol K²) per formula unit. The bands alone give a plasma energy of E = 0.9 eV and a Fermi speed of v = 0.16 × 10⁶ m/s, in the mean over directions. With no isotropic transition, no gap, penetration depth or coherence length is given.", "With an eighth of the points on the mesh for the Fermi surface, λ comes out 45% lower. That is usually mostly the coarser mesh's own error, and no error bar. The density of states on the mesh for the Fermi surface is 4% below the converged one, so λ is probably about as much too low. The figure that is given for the states at the Fermi level is the converged one, and not the mesh's. The phonons' own mesh wasn't refined.", "The remaining notes are on the crystal's structure and ground state.", "The ground state's bands, in r²SCAN, touch or overlap only slightly, and that functional can close a real gap."], "on_the_method": {"known_error": "In our tests on 39 superconductors it gave 0.3 to 5.5 times the measured transition temperature, and typically 1.3 times, on 20 its λ was typically 1.5 times the value inferred from experiment, and a few metals that hardly superconduct, or don't, got transitions of up to 12 K. Those runs had passed the checks that this one failed."}}, "run_times": {"this_property": ["r²SCAN single point, 2 runs (16 atoms): 4 s (54 k-points) and 11 s (500 k-points) on 4 vCPUs.", "r²SCAN relaxation (16 atoms, 256 k-points, 4 steps): 6 s on 16 vCPUs (AMD EPYC).", "r²SCAN DFPT electron–phonon coupling with its ground state, Boltzmann resistivity and Eliashberg equations (16 atoms, 6×6×6 k-mesh, 2×2×2 q-mesh, 14×14×14 fine k- and q-mesh): 22 min on 60 vCPUs (Intel Xeon).", "Together these used 22 vCPU-hours."]}}